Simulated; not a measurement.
{"formula": "W3MoSe2S6", "space_group": "P-6m2", "property": "Raman spectrum", "method": {"name": "harmonic modes at Γ, from force constants by displacements in r²SCAN+rVV10, and Born charges and Raman tensors by perturbation theory in r²SCAN, with Placzek's formula for a powder's areas at 532 nm and 300 K, off resonance", "program": "The DFT code, with our own scripts for the modes, their symmetries and their areas", "known_error": "In our tests on 40 insulators, half of 110 measured Raman lines were met within 1.4%, and nine in ten within 7%; the line of largest area was the one that is measured strongest in 8 of 10 crystals (whose spectra we took from memory), and no efficiency was set against a measured one."}, "notes": ["Strongest means of largest area. Widths aren't calculated, and a narrow line may stand taller.", "Only a few kinds of bond are examined in naming a mode's motion, so it may also stretch others.", "Polar modes are given at their transverse frequencies, with only the Raman area that is scattered within about 15 cm⁻¹ of those. Their longitudinal and oblique waves scatter at other frequencies, and are left out of the lines, the total and the shares.", "Stability away from Γ wasn't calculated.", "The values leave out spin–orbit coupling.", "The remaining notes are on the crystal's structure and ground state.", "With spin–orbit coupling a gap in r²SCAN+rVV10 is usually too narrow, so it needn't be nearer the real one than the gap without."], "caution": "Some of these results are doubtful; see the notes after them.", "structure": {"cell": {"a": 3.202, "c": 25.292}, "sites": [["W", "1a", 0, 0, 0], ["W", "2h", "1/3", "2/3", 0.2546], ["Mo", "1b", 0, 0, 0.5], ["Se", "2h", "1/3", "2/3", 0.0673], ["S", "2g", 0, 0, 0.1932], ["S", "2g", 0, 0, 0.3159], ["S", "2h", "1/3", "2/3", 0.4389]], "relaxed_in": "r²SCAN+rVV10", "starting_structure": "a calculated one from the Alexandria database"}, "values": {"lines_allowed_by_symmetry": 16, "strongest_line_cm-1": 351, "strongest_line_percent_of_area": 29, "strongest_line_efficiency_1e-9_per_cm_per_sr": 1300, "total_efficiency_1e-9_per_cm_per_sr": 4600, "lines": [{"frequency_cm-1": 18, "symmetry": "E″", "area_percent_of_strongest": null, "kinetic_energy_and_motion": "W 74%, S 26%"}, {"frequency_cm-1": 18, "symmetry": "E′", "area_percent_of_strongest": null, "kinetic_energy_and_motion": "W 39%, Se 27%, Mo 19%"}, {"frequency_cm-1": 26, "symmetry": "E′", "area_percent_of_strongest": null, "kinetic_energy_and_motion": "W 34%, Mo 31%, S 31%"}, {"frequency_cm-1": 31, "symmetry": "A1′", "area_percent_of_strongest": null, "kinetic_energy_and_motion": "W 75%, S 25%"}, {"frequency_cm-1": 178, "symmetry": "E″", "area_percent_of_strongest": "<1", "kinetic_energy_and_motion": "Se 100%"}, {"frequency_cm-1": 253, "symmetry": "E′", "area_percent_of_strongest": 12, "kinetic_energy_and_motion": "Se 54%, W 46%"}, {"frequency_cm-1": 255, "symmetry": "A1′", "area_percent_of_strongest": 88, "kinetic_energy_and_motion": "Se 100%"}, {"frequency_cm-1": 283, "symmetry": "E″", "area_percent_of_strongest": "<1", "kinetic_energy_and_motion": "S 100%; stretches Mo–S"}, {"frequency_cm-1": 294, "symmetry": "E′", "area_percent_of_strongest": "<1", "kinetic_energy_and_motion": "S 100%; stretches W–S"}, {"frequency_cm-1": 294, "symmetry": "E″", "area_percent_of_strongest": "<1", "kinetic_energy_and_motion": "S 100%; stretches W–S"}, {"frequency_cm-1": 351, "symmetry": "E′", "area_percent_of_strongest": 100, "kinetic_energy_and_motion": "S 74%, W 26%; stretches W–S"}, {"frequency_cm-1": 351, "symmetry": "E″", "area_percent_of_strongest": "<1", "kinetic_energy_and_motion": "S 74%, W 26%; stretches W–S"}, {"frequency_cm-1": 379, "symmetry": "E′", "area_percent_of_strongest": 52, "kinetic_energy_and_motion": "S 60%, Mo 40%; stretches Mo–S"}, {"frequency_cm-1": 411, "symmetry": "A1′", "area_percent_of_strongest": 18, "kinetic_energy_and_motion": "S 100%; stretches Mo–S"}, {"frequency_cm-1": 422, "symmetry": "A1′", "area_percent_of_strongest": 79, "kinetic_energy_and_motion": "S 100%; stretches W–S"}, {"frequency_cm-1": 435, "symmetry": "A1′", "area_percent_of_strongest": "<1", "kinetic_energy_and_motion": "S 75%, W 25%; stretches W–S"}], "optical_modes_by_where_symmetry_allows_them": {"Raman": "5A1′ + 5E″", "infrared": "6A2″", "Raman and infrared": "6E′"}, "mean_electronic_permittivity": 11.29}, "ground_state": {"method": "r²SCAN+rVV10", "program": "dft", "energy_above_hull_meV_per_atom": 26, "magnetic_order": "none"}, "notes_on_the_results": {"notes": ["Its lines under 50 cm⁻¹ aren't counted among the strongest, in the shares or in the efficiencies. They lie close to the laser's own line, and their areas go nearly as the inverse square of an unsure frequency. As calculated, and in percent of the strongest line above 50 cm⁻¹, those areas are under 1 at 18, 1 at 18, 17 at 26 and 1 at 31 cm⁻¹.", "The line at 255 cm⁻¹ is 88% as strong as the strongest, so a small error could make them change places.", "For the three strongest lines above 50 cm⁻¹, the sites with at least 15% of the kinetic energy are: S2 (37%), S1 (37%) and W2 (26%) in the E′ line at 351 cm⁻¹; Se (100%) in the A1′ line at 255 cm⁻¹; S1 (52%) and S2 (45%) in the A1′ line at 422 cm⁻¹. An element's sites are numbered in the structure's order.", "With a least direct gap of only 0.79 eV in r²SCAN+rVV10, the Raman strengths are rough, and in our test a gap of 1.2 eV gave ZnO the wrong strongest line. They grow fast as a gap narrows, so any error in the gap shows in them, and a laser of 2.33 eV that is near the real gap, or above it, gives other strengths, by resonance.", "The lowest frequency is too near zero to tell whether the crystal would distort, since for such a vibration a real one under 20 cm⁻¹ can't be told from an imaginary one.", "The remaining notes are on the crystal's structure and ground state.", "The crystal's relaxation began in space group P3m1 with 12 atoms in the primitive cell, and ended within 0.03 Å of the higher symmetry of space group P-6m2.", "At its size, the gap in r²SCAN+rVV10 is typically 20 to 40% too narrow, by our tests, and can be under half the real one."]}, "run_times": {"this_property": ["r²SCAN+rVV10 finite-difference Γ-point phonons with their ground state (12 atoms, 288 k-points): 1.9 min on 16 vCPUs (AMD EPYC).", "r²SCAN DFPT permittivity and Born charges with their ground state (12 atoms, 288 k-points, further k-points of its own for the field's response): 37 s on 16 vCPUs (AMD EPYC).", "r²SCAN DFPT Raman tensors and χ⁽²⁾ with their ground state (12 atoms, 49 k-points, 450-point k-mesh for the density and further k-points of its own for the field's response): 3.4 min on 16 vCPUs (AMD EPYC).", "Together these used 95 vCPU-minutes."]}}